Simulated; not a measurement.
{"formula": "CsTlZnBr4", "space_group": "P2_1/m", "property": "refractive index and optical absorption", "method": {"name": "r²SCAN+rVV10 by independent particles, moved to HSE06's gap, without excitons, local fields, phonons or spin–orbit coupling", "program": "dft", "known_error": "In our tests on 54 crystals with direct gaps over 1.2 eV, it missed the refractive index measured below the gap by 3% on average, while Abbe numbers were about a quarter too high, and absorption near the edge was often only half the measured."}, "notes": ["If p, d or f levels of Tl form a band edge, spin–orbit coupling mixes them, which can brighten a weak or forbidden transition, though not one that parity forbids, and can shrink the spread between polarisations.", "The onsets share the error of HSE06's gap. In our tests on ten halides of Tl or Pb, HSE06 without spin–orbit coupling missed the measured gap by 0.3 eV on average, either way.", "In our tests on five halides of Tl or Pb, HSE06's gap with the coupling was 0.4 to 1.0 eV narrower than the measured one.", "Coordinates of k are in the reciprocal axes of the conventional cell.", "The remaining notes are on the crystal's structure and ground state.", "Without spin–orbit coupling, the gap in r²SCAN+rVV10 of a halide of Tl or Pb is typically about 10% too narrow.", "With spin–orbit coupling a gap in r²SCAN+rVV10 is usually too narrow, so it needn't be nearer the real one than the gap without."], "caution": "Some of these results are doubtful; see the notes after them.", "structure": {"cell": {"a": 6.661, "b": 7.456, "c": 10.356, "beta": 112.98}, "sites": [["Cs", "2e", 0.1719, 0.25, 0.4051], ["Tl", "2e", 0.3107, 0.25, 0.9712], ["Zn", "2e", 0.6691, 0.25, 0.7874], ["Br", "2e", 0.8702, 0.25, 0.0387], ["Br", "2e", 0.8922, 0.25, 0.6548], ["Br", "4f", 0.442, 0.5119, 0.7308]], "relaxed_in": "r²SCAN+rVV10", "starting_structure": "a calculated one from the Alexandria database"}, "values": {"refractive_index_at_long_wavelengths": 1.91, "electronic_permittivity": 3.65, "refractive_index_at_589_nm": 1.96, "refractive_index_at_589_nm_by_polarisation": {"along b": 1.93, "at 40° from a": 1.97, "at 17° from c": 1.98}, "birefringence_at_long_wavelengths": 0.046, "birefringence_at_589_nm": 0.051, "abbe_number": 25, "onset_of_direct_absorption_at_1_per_μm_eV": 4.57, "onset_above_band_gap_eV": 0.12, "onset_of_direct_absorption_at_10_per_μm_eV": 5.2, "direct_absorption_at_589_nm_per_μm": 0, "efficiency_of_an_ideal_solar_cell_0.5_μm_thick_by_direct_absorption_percent": 0.0}, "ground_state": {"method": "r²SCAN+rVV10", "program": "dft", "energy_above_hull_meV_per_atom": 0, "magnetic_order": "none"}, "notes_on_the_results": {"notes": ["Every transition is moved up by 0.51 eV, which makes the least direct gap 4.52 eV, as in HSE06. The band gap in HSE06 is 4.45 eV, and without phonons nothing is absorbed between the two.", "The transition across r²SCAN+rVV10's least direct gap, at a point near k = (0.5, 0.28, −0.01), is weak: its Kane energy 2|p|²/m is 0.79 eV, as a mean over polarisations. The first transition at that point whose mean Kane energy is 1 eV or more lies 0.72 eV higher.", "Some polarisation reaches 1 per μm at 4.52 eV, and at 5.18 eV all of them do, a spread of 0.65 eV. The first polarisation lies at 5° from a and the last nearly perpendicular to the ab plane, 78° apart.", "Up to 12 eV, the mean ε₂, smoothed by 0.1 eV, has peaks of 5.3 at 6.4 eV and 4.6 at 8.3 eV.", "Spin–orbit coupling, which is left out, narrows the least direct gap by 0.36 eV, and may move the onsets by as much."]}, "run_times": {"this_property": ["HSE06 single point with band energies (14 atoms, 12 k-points, bands at 8 k-points): 38 s on 16 vCPUs (Intel Xeon).", "r²SCAN+rVV10 single point with independent-particle optics (14 atoms, 40 k-points, 144 bands, k·p interpolation between the k-points): 1.8 min on 4 vCPUs (Intel Xeon).", "r²SCAN+rVV10 single point with independent-particle optics (14 atoms, 40 k-points, 1 k-point for the optics, 39 empty bands): 66 s on 4 vCPUs (Intel Xeon).", "Together these used 22 vCPU-minutes."]}}